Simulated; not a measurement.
{"formula": "La2IrAu3Ge4", "space_group": "P4mm", "property": "electric field gradients and quadrupole couplings", "method": {"name": "r²SCAN", "program": "dft", "known_error": "These runs use's own PAW data, which differ from the ground state's."}, "notes": ["The gradients are for atoms at rest. Vzz is the tensor's principal value of largest size. A coupling is the size of eQVzz/h, for the isotope's tabulated quadrupole moment Q (Stone, IAEA, INDC(NDS)-0833, 2021). A site's number counts its element's sites in the structure's order.", "Spin–orbit coupling is left out, which can move the gradients at and beside Ir and Au. In our tests it moved some heavy elements' by next to nothing, and Bi's in Bi₂Se₃ by over half."], "caution": "Some of these results are doubtful; see the notes after them.", "values": {"sites": {"La1": {"Vzz_1e21_V_per_m2": 0.73, "asymmetry": 0.0, "isotope": "139La", "quadrupole_coupling_size_MHz": 3.66, "highest_NQR_line_MHz": 0.784}, "La2": {"Vzz_1e21_V_per_m2": 5.36, "asymmetry": 0.0, "isotope": "139La", "quadrupole_coupling_size_MHz": 26.7, "highest_NQR_line_MHz": 5.72}, "Ir": {"Vzz_1e21_V_per_m2": 1.23, "asymmetry": 0.0, "isotope": "191Ir", "quadrupole_coupling_size_MHz": 24.4, "highest_NQR_line_MHz": 12.2}, "Au1": {"Vzz_1e21_V_per_m2": -3.28, "asymmetry": 0.0, "Vzz_axis": "along c (towards a neighbouring Ge)", "isotope": "197Au", "quadrupole_coupling_size_MHz": 43.4, "highest_NQR_line_MHz": 21.7}, "Au2": {"Vzz_1e21_V_per_m2": -11.0, "asymmetry": 0.44, "Vzz_axis": "along c", "isotope": "197Au", "quadrupole_coupling_size_MHz": 145, "highest_NQR_line_MHz": 75.0}, "Ge1": {"Vzz_1e21_V_per_m2": -3.68, "asymmetry": 0.0, "isotope": "73Ge", "quadrupole_coupling_size_MHz": 17.4, "highest_NQR_line_MHz": 2.91}, "Ge2": {"Vzz_1e21_V_per_m2": 2.83, "asymmetry": 0.0, "isotope": "73Ge", "quadrupole_coupling_size_MHz": 13.4, "highest_NQR_line_MHz": 2.23}, "Ge3": {"Vzz_1e21_V_per_m2": 14.2, "asymmetry": 0.1, "isotope": "73Ge", "quadrupole_coupling_size_MHz": 67.3, "highest_NQR_line_MHz": 11.2}}}, "structure": {"cell": {"a": 4.461, "c": 10.261}, "sites": [["La", "1a", 0, 0, 0], ["La", "1b", 0.5, 0.5, 0.4898], ["Ir", "1a", 0, 0, 0.3552], ["Au", "1b", 0.5, 0.5, 0.117], ["Au", "2c", 0.5, 0, 0.7392], ["Ge", "1a", 0, 0, 0.5909], ["Ge", "1b", 0.5, 0.5, 0.8729], ["Ge", "2c", 0.5, 0, 0.2501]], "relaxed_in": "r²SCAN", "starting_structure": "a guess, made by putting other elements into another crystal's structure, and relaxing or resizing it with learned potentials"}, "ground_state": {"method": "r²SCAN", "program": "dft", "energy_above_hull_meV_per_atom": 0, "magnetic_order": "none"}, "notes_on_the_results": {"notes": ["At Au1, a coarser mesh of k-points changes the gradient by 8%.", "By Löwdin's projections in the DFT code, Au1's d orbitals hold 9.50 electrons, and dxy + dx²−y² − (dxz + dyz)/2 − dz² is +0.01, with z along the axis of Vzz; Au2's d orbitals hold 9.60 electrons, and dxy + dx²−y² − (dxz + dyz)/2 − dz² is +0.03, with z along the axis of Vzz. These counts move charge from anions to cations, so they compare only between sites with like neighbours, and to about 0.03 electron. A positive imbalance makes Vzz more positive, but uneven p orbitals, which aren't counted, often outweigh it.", "The gradient at Au1 and Au2 is less sure than the known error says. Those of linear gold(I) were 11 to 38% too small, and those of square-planar gold(III) up to 1.9 mm/s off, most of all where the measured one is near zero.", "The gradient at Ir is less sure than the known error says.", "At La1, La2, Ir, Ge1, Ge2 and Ge3, a coarser mesh of k-points may change the gradient by up to a quarter, or by 0.04 × 10²¹ V/m² where it is small."]}, "run_times": {"this_property": ["r²SCAN single point with electric field gradients (10 atoms, 1,960 k-points): 3.1 min on 4 vCPUs (Intel Xeon).", "r²SCAN single point with electric field gradients on a coarser k-mesh as a check (10 atoms, 968 k-points): 2.1 min on 4 vCPUs (Intel Xeon).", "r²SCAN single point (10 atoms, 432 k-points): 27 s on 4 vCPUs (AMD EPYC).", "Together these used 22 vCPU-minutes."]}}